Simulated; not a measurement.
{"formula": "ZrFe3", "space_group": "P6_3/mmc", "property": "electric field gradients and quadrupole couplings", "method": {"name": "r²SCAN", "program": "dft", "known_error": "In our tests on 74 crystals, none a known magnet or with a U, 83 quadrupole couplings lay typically 10% from the measured ones, but small ones can be far off, and in four salts with nearly degenerate d orbitals Fe's Mössbauer splittings were mostly 1.6 to 3 times too large."}, "notes": ["The gradients are for atoms at rest. Vzz is the tensor's principal value of largest size. A coupling is the size of eQVzz/h, for the isotope's tabulated quadrupole moment Q (Stone, IAEA, INDC(NDS)-0833, 2021). A site's number counts its element's sites in the structure's order.", "The gradients are those of the magnetic state, whose order, uneven filling of the orbitals or slight distortion can give a site a gradient or an asymmetry that the structure's symmetry forbids. Where it makes a site's atoms differ, the largest is given. An NQR line leaves out the hyperfine field of that order, which would split it.", "The remaining notes are on the crystal's structure and ground state.", "r²SCAN puts the magnetic metals Cr, Fe and Co too low in energy beside many of their compounds, so one that has been made can seem unstable, most of all where that element is among its competing phases.", "r²SCAN can give a metal moments that are too large, or that the real one lacks, and can choose the wrong order."], "caution": "Some of these results are doubtful; see the notes after them.", "structure": {"cell": {"a": 4.97, "c": 16.04}, "sites": [["Zr", "2c", "1/3", "2/3", 0.25], ["Zr", "4f", "1/3", "2/3", 0.0373], ["Fe", "2a", 0, 0, 0], ["Fe", "2b", 0, 0, 0.25], ["Fe", "2d", "1/3", "2/3", 0.75], ["Fe", "12k", 0.1673, 0.3346, 0.6253]], "relaxed_in": "r²SCAN", "starting_structure": "a calculated one from the Alexandria database"}, "values": {"sites": {"Zr1": {"Vzz_1e21_V_per_m2": 6.74, "asymmetry": 0.0, "Vzz_axis": "along c", "isotope": "91Zr", "quadrupole_coupling_size_MHz": 28.7, "highest_NQR_line_MHz": 8.6}, "Zr2": {"Vzz_1e21_V_per_m2": 1.5, "asymmetry": 0.0, "Vzz_axis": "along c", "isotope": "91Zr", "quadrupole_coupling_size_MHz": 6.37, "highest_NQR_line_MHz": 1.91}, "Fe1": {"Vzz_1e21_V_per_m2": -5.91, "asymmetry": 0.0}, "Fe2": {"Vzz_1e21_V_per_m2": -6.89, "asymmetry": 0.0}, "Fe3": {"Vzz_1e21_V_per_m2": -6.34, "asymmetry": 0.0}, "Fe4": {"Vzz_1e21_V_per_m2": -5.05, "asymmetry": 0.72}}}, "ground_state": {"method": "r²SCAN", "program": "dft", "energy_above_hull_meV_per_atom": 24, "magnetic_order": "ferrimagnetic"}, "notes_on_the_results": {"notes": ["At Fe1, Fe2, Fe3 and Fe4, a coarser mesh of k-points may change the gradient by up to a quarter, or by 0.04 × 10²¹ V/m² where it is small."]}, "run_times": {"this_property": ["r²SCAN single point with electric field gradients, 2 runs (24 atoms, spin-polarised): 50 s (300 k-points) and 60 s (676 k-points) on 16 vCPUs (AMD EPYC)."]}}